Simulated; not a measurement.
{"what": "Modifying a surface, as before an etch: added HBr, on bare AlN(10-10)", "coverage": "1 HBr molecule in the cell, which is 1.1 per nm², or 1/6 for each (1×1) cell of the unreconstructed face", "series": "The coverage changes, through 1, 2, 3, 4, 6 and 9 in the cell.", "method": "Plane-wave PAW DFT in our DFT code, with a smooth cutoff centred on 570 eV, a Γ-centred 2×2 mesh, a dipole correction, and Gaussian smearing of 0.02 eV, extrapolated to zero. Slabs and gases were relaxed in r²SCAN+rVV10. RPBE, rev-vdW-DF2 and HSE06 are single points on the r²SCAN+rVV10 structures and lattice, and of those only rev-vdW-DF2 has dispersion. The cell keeps the untreated lattice, so a modified layer can be strained. Energies have no zero-point, thermal or spin–orbit terms, and none is a barrier. Each slab's energy had a search for lower electronic states, spin-polarised ones included (a lighter one in HSE06). Each gas is the lowest of a few shapes, in each functional's own lowest spin, which needn't be the measured ground state.", "starting_surface": "Al₄₈N₄₈, over 92.6 Å². The slab was cut from the bulk crystal, with 4 bilayers and a bare, relaxed back. The lowest 2 are held.", "search": "Basin hopping with short anneals, on the learned potentials PET-MAD-XS and PET-MAD-S (1.6), which have no spin, tried 5,895 structures, with the added atoms on the surface, in its bonds and beneath it. The lowest structures on like materials and with other added elements were also tried here, first on a learned potential. The surface's own atoms could move, but none was added or lost. A structure didn't count if a molecule had come off (but for a hydride that hydrogen bonds hold), if two like added atoms had bonded, if one lay among the held atoms, or if it stood over 6 Å above the starting top. DFT calculated 5 of them and relaxed 4, with PET-MAD-S choosing the optimiser's steps. The lowest in this cell needn't be the real surface's form, nor one that it can reach.", "known_errors": "This surface's values haven't been checked against measurements. On elemental metals, r²SCAN+rVV10 overbound 14 measured adatoms by a mean 12% of their bonds (0.41 eV), and RPBE erred by 5%. Against nine measured enthalpies of reactions among main-group gases, the bare electronic energies were off by a mean 2% (0.16 eV) in r²SCAN+rVV10, 8% in RPBE, 5% in rev-vdW-DF2 and 2% in HSE06. Against four of tungsten's fluorides, which also lack spin–orbit coupling, r²SCAN+rVV10 overbound by a mean 7% (0.9 eV). Removal energies haven't been checked against measurements, and aren't etch rates. They can jump by several eV between coverages, with how well the hole heals. Of about 1,600 whose remaining atoms another calculation also reached, a fifth were over 10% lower with the rest in its lowest known form. RPBE's removal energies can be far below the others'. In one test each on Si, TiN and HfO₂, relaxing the slabs in RPBE at its own volume raised them by 1, 5 and 19% (up to 0.65 eV), which closed under a fifth of that difference. A second search, twice as hard and from another seed, ended over 0.05 eV a cell above or below the first in 3 of 78 plain overlayers, and in 33 of 76 rebuilt layers. Those 33 differed by a median 3% of the mean reaction energy (0.04 eV), and four by over 10%. On the same structures and one k-point, VASP differed from our DFT code by a mean 0.7% in both 173 reaction energies (0.01 eV) and 100 removal energies (0.03 eV).", "lowest_structure_in_r²SCAN+rVV10": "The added atoms lie on the surface, and break none of its back bonds. Still whole: 0 of the 1 HBr.", "reaction_energies_eV (negative is downhill)": [{"reaction": "HBr(g) → HBr(surface, split or whole)", "mean_from_the_starting_surface": {"r²SCAN+rVV10": -3.52, "RPBE": -2.86, "rev-vdW-DF2": -3.24, "HSE06": -3.28}, "methods_on_its_sign": "they agree"}], "the_modified_layer": {"about": "All in r²SCAN+rVV10, as means over each group. For the surface's own atoms, two numbers are the values before and after the modification. Bonds are judged by distance. A back bond joins two of the starting surface's atoms, other than H and terminal groups, and counts as broken once it's 25% longer or another atom has gone into it. ICOHP (more negative for a stronger covalent bond, and not a bond energy) and the bond order ICOBI come from our DFT code's own, still provisional projection, and compare only between bonds of the same elements. Bader's charges are left out where their basins are in doubt. Löwdin's depend on the projection, and show only trends.", "added_atoms": [{"atoms": "1 Br, bonded to 1 Al", "height_over_those_Å": 2.27, "Bader_charge_e": -0.83, "Löwdin_charge_e": -0.29, "Br–Al": {"length_Å": 2.307, "ICOHP_eV": -6.61, "ICOBI": 0.85}}, {"atoms": "1 H, bonded to 1 N", "height_over_those_Å": 0.99, "Bader_charge_e": 0.37, "Löwdin_charge_e": 0.32, "H–N": {"length_Å": 1.022, "ICOHP_eV": -8.52, "ICOBI": 0.85}}], "lowest_and_highest_added_atom_over_the_starting_top_Å": [0.98, 2.35], "mean_distance_to_the_nearest_like_added_atom_Å": {"Br": 9.95, "H": 9.95}, "the_surface's_atoms": [{"atoms": "1 Al, bonded to 1 Br of the added atoms", "rise_Å": 0.28, "Bader_charge_e": [2.43, 2.48], "change_of_Löwdin_charge_e": -0.14, "back_bonds_an_atom": {"before": 3.0, "kept": 3.0}, "kept_back_bonds": {"to": "N", "length_Å": [1.81, 1.886], "ICOHP_eV": [-6.41, -5.3], "ICOBI": [0.776, 0.578]}}, {"atoms": "1 N, bonded to 1 H of the added atoms", "rise_Å": -0.01, "Bader_charge_e": [-2.42, -2.06], "change_of_Löwdin_charge_e": 0.08, "back_bonds_an_atom": {"before": 3.0, "kept": 3.0}, "kept_back_bonds": {"to": "Al", "length_Å": [1.804, 1.891], "ICOHP_eV": [-6.81, -5.45], "ICOBI": [0.797, 0.571]}}], "broken_back_bonds_in_the_cell": 0}, "levels_eV": {"about": "The edges are the highest filled and lowest empty levels on the mesh, from the vacuum over the top face. The whole slab's are often states of its untreated back, so the upper half's take only levels with a third or more of their weight above about the starting slab's middle, and can jump by 1 eV or more as a level crosses that share. They are a thin slab's, which may be surface states, and aren't the bulk's ionisation energy or electron affinity.", "edges": {"r²SCAN+rVV10": {"before": {"whole_slab": [-5.83, -2.68], "upper_half": [-5.83, -2.68]}, "after": {"whole_slab": [-6.23, -3.22], "upper_half": [-6.23, -2.94]}}, "HSE06": {"before": {"whole_slab": [-6.3, -2.43], "upper_half": [-6.3, -2.43]}, "after": {"whole_slab": [-6.74, -3.0], "upper_half": [-6.74, -2.71]}}}, "rise_of_the_vacuum_level_over_the_held_atoms'_potential": {"r²SCAN+rVV10": 0.6, "RPBE": 0.59, "rev-vdW-DF2": 0.55, "HSE06": 0.64}}, "other_structures": {"others_that_r²SCAN+rVV10_relaxed_to_within_0.01_to_0.2_eV_a_cell": 0, "some_with_other_sites_or_bonds (which needn't be the next lowest)": [{"r²SCAN+rVV10_energy_above_this_one_eV_a_cell": 0.95, "added_atoms": "1 Br bonded to 1 Al; 1 H bonded to 1 N. Broken bonds of the surface's own: 1. New ones: 2."}]}, "structure": {"about": "Relaxed in r²SCAN+rVV10, in Cartesian Å, and without its 48 deepest atoms.", "cell": [[10.556, 0.0, 0.0], [-4.685, 8.773, 0.0], [0.0, 0.0, 28.0]], "added": ["Br -1.95 6.94 13.21", "H 1.53 0.42 11.83"], "others": ["Al -2.13 7.29 10.94", "N 4.39 1.65 10.86", "N 4.79 7.51 10.86", "N 7.13 3.13 10.85", "N 2.05 6.05 10.85", "N 1.66 0.19 10.85", "N -0.69 4.59 10.80", "Al 5.21 0.10 10.68", "Al 5.63 5.96 10.68", "Al 2.87 4.51 10.66", "Al 7.95 1.58 10.66", "Al 0.12 3.07 10.62", "Al 5.48 2.91 10.10", "Al 3.14 7.30 10.10", "Al 8.21 4.39 10.08", "Al 0.40 5.86 10.08", "Al 2.79 1.47 10.04", "Al 5.84 8.74 10.04", "N 4.59 4.59 10.03", "N 6.93 0.20 10.03", "N -0.88 1.65 10.02", "N 1.86 3.11 10.02", "N -0.51 7.52 10.02", "N -3.22 6.07 10.02", "N 5.74 2.41 8.22", "N 3.41 6.80 8.22", "N 3.00 0.94 8.22", "N -4.40 8.27 8.22", "N 8.48 3.88 8.21", "N 0.67 5.34 8.21", "Al -3.50 6.59 8.20", "Al -0.79 8.04 8.20", "Al 4.30 5.14 8.19", "Al 6.63 0.75 8.19", "Al 9.37 2.22 8.17", "Al 1.56 3.69 8.17", "Al 6.84 3.66 7.35", "Al 1.76 6.59 7.34", "Al -0.98 5.12 7.34", "Al 4.11 2.19 7.34", "Al 4.50 8.04 7.34", "Al 1.37 0.74 7.33", "N 5.95 5.34 7.33", "N 8.29 0.95 7.33", "N 3.21 3.87 7.33", "N 0.86 8.26 7.33", "N 0.47 2.41 7.33", "N -1.87 6.80 7.32"]}, "run_times": ["r²SCAN+rVV10 relaxation of the starting surface in our DFT code, with other functionals' single points (96 atoms): 544 s on 16 vCPUs (Intel Xeon).", "r²SCAN+rVV10 relaxations of a gas in our DFT code, with other functionals' single points (2 atoms): 320 s on 8 vCPUs (AMD EPYC).", "relaxations with the treatment undone, on the learned potential PET-MAD-S (1.6): 24 s on 16 vCPUs (Intel Xeon).", "HSE06 single points in our DFT code, from r²SCAN+rVV10's states, 2 runs (96 to 98 atoms): 525 to 1,308 s each on 32 vCPUs (AMD EPYC 9755, Intel Xeon).", "basin hopping on the learned potentials PET-MAD-XS and PET-MAD-S (1.6), 2 runs (98 atoms): 956 to 1,023 s each on 16 vCPUs (AMD EPYC, Intel Xeon).", "r²SCAN+rVV10 relaxations of a coverage's candidates in our DFT code, with other functionals' single points (98 atoms): 744 s on 16 vCPUs (Intel Xeon).", "relaxations with a learned potential, and not DFT, 2 runs (98 atoms): 1 s each on one shared H100.", "a look for atoms to remove, on the learned potential PET-MAD-S (1.6): 1 s on 16 vCPUs (Intel Xeon)."]}